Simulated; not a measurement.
{"material": "amorphous Hf₀.₈Sr₀.₂O₁.₃₁N₀.₃₃ on 4H-SiC", "family": "amorphous insulators on GaN and silicon carbide", "design": {"channel": "4H-SiC", "host": "Hf", "guest": "Sr", "share": 0.2, "nitrogen": 0.2}, "what": "one cell of amorphous Hf₀.₈Sr₀.₂O₁.₃₁N₀.₃₃", "formula": "Hf32Sr8N14O51", "method": "Quenched from the melt with the learned potential PET-MAD, which also gave the vibrations, and relaxed with its cell in r²SCAN (our DFT code). The gap with vibrations is from one snapshot, so its difference from the gap at rest is noisy. A gap is at Γ. It passes over one filled level for every 20 anions, and up to as many empty ones that are spread over fewer than ten atoms. The optical permittivity is from r²SCAN in VASP.", "check_against_measurements": {"summary": "Barriers for holes were compared with 18 photoemission values from three groups, mostly of simple oxides on GaN. A change of insulator within one group's values was 0.63 eV off, against 1.03 eV for predicting no change, but among the metal oxides alone it was hardly better than predicting no change. Barriers for electrons failed the same check (1.6 eV off, no better than no change), and oxynitrides, the interface's own dipole and the other properties are unchecked.", "properties": {"barrier for holes": {"bar": "missed, with an error in a change of 0.63 eV, where 0.5 was allowed and predicting no change gives 1.03", "least_change_taken_as_resolved": "0.65 eV"}}, "failed": {"barrier for electrons": "an error in a change of 1.63 eV, against a bar of 0.50 and 1.60 for predicting no change"}}, "known_limit": "Against 12 measured cases on GaN and SiC, ten of this method's conduction edges were within about 0.8 eV, as often high as low. MgO's was about 3 eV too low, and that of an oxide of Al and Ti 1.5 eV too high. So a change in the barrier for electrons between insulators was no better than predicting none.", "caveats": ["By our own rule, a cell is partly crystallised if its cations' strongest Bragg peak is over half a perfect crystal's. Glassy ones have 0.15 to 0.4 of it, and some lie between.", "The hybrid's gaps of these glasses can miss those of real films by about 2 eV either way. Silica's is 9.9 eV against a measured 8.9 (Afanas'ev and Stesmans, 2000), and MgO's barriers on GaN are 2.3 eV for holes and 0.1 for electrons, against a measured 1.2 and 2.8 (Supardan and colleagues, 2019)."], "quench_ps": 14.1, "partly_crystallised": false, "density_g_cm3": 8.108, "optical_permittivity_zz": 4.355, "gap_ev": {"r2scan": 3.528, "hse06": 4.341, "dielectric_dependent_pbe0": 4.916, "dielectric_dependent_pbe0_with_vibrations": 4.57}, "cations": {"Hf": {"anions_around": 5.938, "median_bond_angstrom": 2.093}, "Sr": {"anions_around": 6.25, "median_bond_angstrom": 2.603}}, "largest_force_left_ev_angstrom": 0.028, "structure_from_learned_potential": {"lattice_angstrom": [[11.447, 0.0, 0.0], [0.0, 11.447, 0.0], [0.0, 0.0, 11.447]], "sites_fractional": [["O", 0.6467, 0.4153, 0.9968], ["O", 0.5227, 0.0205, 0.2582], ["O", 0.6547, 0.7172, 0.6953], ["O", 0.2345, 0.3854, 0.325], ["N", 0.4474, 0.2979, 0.9378], ["O", 0.7515, 0.2355, 0.8689], ["Sr", 0.3855, 0.2068, 0.2571], ["Sr", 0.1534, 0.9789, 0.7847], ["Hf", 0.6122, 0.2377, 0.9896], ["O", 0.9729, 0.6267, 0.6188], ["Hf", 0.7321, 0.8747, 0.6162], ["O", 0.4822, 0.6592, 0.8602], ["N", 0.5624, 0.4462, 0.7475], ["Hf", 0.9946, 0.6449, 0.797], ["Hf", 0.9216, 0.1166, 0.5762], ["O", 0.3922, 0.7907, 0.4307], ["Hf", 0.3875, 0.9012, 0.2962], ["Sr", 0.7897, 0.4155, 0.7125], ["O", 0.8599, 0.4537, 0.5026], ["O", 0.0256, 0.4233, 0.0636], ["Hf", 0.0191, 0.5298, 0.4808], ["Hf", 0.4888, 0.4701, 0.9098], ["Hf", 0.0954, 0.3151, 0.7078], ["O", 0.9966, 0.4616, 0.3147], ["N", 0.7324, 0.5044, 0.2561], ["N", 0.135, 0.6473, 0.9221], ["Hf", 0.0891, 0.3475, 0.2187], ["O", 0.2198, 0.6395, 0.2031], ["O", 0.1349, 0.773, 0.6918], ["N", 0.1071, 0.1646, 0.2785], ["Hf", 0.1144, 0.7509, 0.3174], ["O", 0.6127, 0.557, 0.5191], ["O", 0.5165, 0.8, 0.2014], ["O", 0.3122, 0.503, 0.8733], ["Sr", 0.4632, 0.2471, 0.7132], ["N", 0.4627, 0.5502, 0.0882], ["Hf", 0.2638, 0.7389, 0.5436], ["N", 0.8878, 0.9406, 0.5143], ["O", 0.8351, 0.58, 0.8387], ["Hf", 0.3017, 0.6897, 0.8363], ["N", 0.0984, 0.0962, 0.5795], ["O", 0.1047, 0.3941, 0.5443], ["O", 0.7439, 0.9032, 0.9203], ["Hf", 0.1484, 0.4631, 0.9373], ["Hf", 0.2833, 0.3733, 0.5051], ["Hf", 0.5037, 0.7202, 0.04], ["Hf", 0.525, 0.594, 0.6664], ["O", 0.9349, 0.2453, 0.6992], ["O", 0.339, 0.0909, 0.8264], ["O", 0.9657, 0.0654, 0.1022], ["Hf", 0.1439, 0.0233, 0.1468], ["O", 0.2672, 0.2977, 0.6622], ["Hf", 0.82, 0.3834, 0.3509], ["Hf", 0.738, 0.0603, 0.8262], ["O", 0.7939, 0.8594, 0.1583], ["O", 0.145, 0.2701, 0.8835], ["O", 0.7689, 0.0311, 0.2905], ["O", 0.147, 0.8629, 0.4729], ["N", 0.1731, 0.63, 0.4466], ["O", 0.3287, 0.756, 0.0042], ["O", 0.9008, 0.2861, 0.207], ["O", 0.9142, 0.0399, 0.874], ["Hf", 0.4674, 0.9619, 0.8452], ["Hf", 0.847, 0.8753, 0.35], ["O", 0.0986, 0.9115, 0.0028], ["O", 0.95, 0.7309, 0.4062], ["O", 0.5762, 0.2676, 0.1637], ["O", 0.9192, 0.7563, 0.9369], ["Sr", 0.5988, 0.676, 0.3528], ["O", 0.5982, 0.9357, 0.7293], ["Hf", 0.6421, 0.9572, 0.1388], ["Sr", 0.9337, 0.2384, 0.9692], ["N", 0.0457, 0.4641, 0.7911], ["Sr", 0.6328, 0.1031, 0.4278], ["O", 0.5248, 0.9072, 0.0009], ["O", 0.6746, 0.305, 0.423], ["O", 0.8845, 0.1988, 0.4295], ["O", 0.3212, 0.0381, 0.3906], ["Hf", 0.9223, 0.125, 0.2677], ["O", 0.2425, 0.3827, 0.0994], ["N", 0.4684, 0.4605, 0.3047], ["Hf", 0.9904, 0.8016, 0.5783], ["O", 0.6722, 0.6856, 0.004], ["Hf", 0.2987, 0.2075, 0.9505], ["O", 0.0082, 0.957, 0.3095], ["O", 0.4009, 0.4841, 0.5512], ["O", 0.3345, 0.8616, 0.7923], ["O", 0.7028, 0.0901, 0.0513], ["O", 0.7541, 0.0672, 0.6489], ["Hf", 0.9037, 0.9184, 0.0047], ["Hf", 0.1617, 0.7548, 0.0647], ["Hf", 0.7471, 0.7331, 0.8505], ["Hf", 0.3265, 0.5032, 0.2019], ["O", 0.6936, 0.8406, 0.4427], ["Hf", 0.5399, 0.4116, 0.4535], ["O", 0.3562, 0.6616, 0.6685], ["O", 0.4295, 0.2672, 0.4766], ["N", 0.2812, 0.1076, 0.0883], ["O", 0.0177, 0.7347, 0.1704], ["Sr", 0.867, 0.5941, 0.0943], ["Hf", 0.5939, 0.4411, 0.169], ["O", 0.5678, 0.1127, 0.8594], ["Hf", 0.149, 0.0382, 0.4218], ["N", 0.8681, 0.8075, 0.7112], ["N", 0.223, 0.8762, 0.2233]]}, "structure_after_r2scan": {"lattice_angstrom": [[11.482, 0.24, 0.168], [0.24, 11.488, 0.317], [0.168, 0.317, 11.545]], "sites_fractional": [["O", 0.6349, 0.4095, 0.9941], ["O", 0.5237, 0.0081, 0.2206], ["O", 0.6619, 0.7285, 0.7132], ["O", 0.2329, 0.3753, 0.3219], ["N", 0.4434, 0.2929, 0.9334], ["O", 0.7579, 0.2431, 0.8834], ["Sr", 0.3545, 0.2031, 0.2522], ["Sr", 0.1503, 0.9851, 0.7949], ["Hf", 0.6055, 0.2347, 0.9936], ["O", 0.008, 0.6413, 0.6241], ["Hf", 0.7317, 0.8826, 0.6177], ["O", 0.4753, 0.6572, 0.8526], ["N", 0.5606, 0.456, 0.7403], ["Hf", 0.9988, 0.6522, 0.8036], ["Hf", 0.9234, 0.1062, 0.5868], ["O", 0.4141, 0.7608, 0.3925], ["Hf", 0.3951, 0.8944, 0.2758], ["Sr", 0.789, 0.4212, 0.7383], ["O", 0.8472, 0.473, 0.5066], ["O", 0.0232, 0.4205, 0.0705], ["Hf", 0.0036, 0.5492, 0.4831], ["Hf", 0.4767, 0.4672, 0.9031], ["Hf", 0.0951, 0.3283, 0.7168], ["O", 0.9916, 0.4635, 0.3196], ["N", 0.7315, 0.4977, 0.2494], ["N", 0.1277, 0.6383, 0.9331], ["Hf", 0.0849, 0.3495, 0.225], ["O", 0.2054, 0.6384, 0.1931], ["O", 0.1272, 0.7784, 0.7386], ["N", 0.1226, 0.1528, 0.2849], ["Hf", 0.1138, 0.7481, 0.316], ["O", 0.5881, 0.5805, 0.5134], ["O", 0.5126, 0.7927, 0.1749], ["O", 0.3061, 0.5064, 0.8607], ["Sr", 0.4619, 0.2534, 0.6992], ["N", 0.4521, 0.5422, 0.0775], ["Hf", 0.3035, 0.6823, 0.5005], ["N", 0.8775, 0.9413, 0.5182], ["O", 0.8371, 0.5861, 0.8535], ["Hf", 0.2862, 0.703, 0.8225], ["N", 0.0849, 0.0185, 0.5814], ["O", 0.0863, 0.4027, 0.5508], ["O", 0.7475, 0.9079, 0.9395], ["Hf", 0.1508, 0.4603, 0.9425], ["Hf", 0.2608, 0.3976, 0.4957], ["Hf", 0.4904, 0.7117, 0.021], ["Hf", 0.5361, 0.6191, 0.6749], ["O", 0.9594, 0.2271, 0.7057], ["O", 0.341, 0.1002, 0.8103], ["O", 0.9665, 0.0597, 0.1252], ["Hf", 0.148, 0.0165, 0.1464], ["O", 0.2601, 0.3089, 0.656], ["Hf", 0.8212, 0.3877, 0.3637], ["Hf", 0.7567, 0.0716, 0.8496], ["O", 0.781, 0.8588, 0.1724], ["O", 0.1469, 0.2711, 0.8911], ["O", 0.7891, 0.0403, 0.3102], ["O", 0.1757, 0.8229, 0.4717], ["N", 0.1775, 0.5961, 0.4236], ["O", 0.3152, 0.7535, 0.992], ["O", 0.9084, 0.2837, 0.2227], ["O", 0.9229, 0.0409, 0.903], ["Hf", 0.4689, 0.9687, 0.8132], ["Hf", 0.8446, 0.8777, 0.361], ["O", 0.1006, 0.9159, 0.007], ["O", 0.9578, 0.7293, 0.4149], ["O", 0.5694, 0.2659, 0.1721], ["O", 0.921, 0.7595, 0.9508], ["Sr", 0.6201, 0.6833, 0.3334], ["O", 0.5712, 0.9506, 0.6753], ["Hf", 0.6304, 0.9284, 0.0979], ["Sr", 0.9374, 0.2373, 0.9904], ["N", 0.0423, 0.4688, 0.8019], ["Sr", 0.6132, 0.1344, 0.3546], ["O", 0.5209, 0.8907, 0.9633], ["O", 0.6683, 0.3189, 0.4303], ["O", 0.8981, 0.2064, 0.4451], ["O", 0.3375, 0.0197, 0.3876], ["Hf", 0.9393, 0.1232, 0.2903], ["O", 0.2411, 0.3851, 0.1048], ["N", 0.4672, 0.4746, 0.3001], ["Hf", 0.006, 0.826, 0.5934], ["O", 0.6669, 0.6898, 0.01], ["Hf", 0.3016, 0.1989, 0.9424], ["O", 0.0232, 0.9446, 0.3296], ["O", 0.3739, 0.5122, 0.5332], ["O", 0.3341, 0.8699, 0.7934], ["O", 0.6946, 0.0852, 0.0527], ["O", 0.7731, 0.0609, 0.6789], ["Hf", 0.91, 0.9114, 0.0331], ["Hf", 0.1528, 0.7489, 0.0576], ["Hf", 0.757, 0.742, 0.8618], ["Hf", 0.321, 0.5045, 0.2009], ["O", 0.7013, 0.8273, 0.4516], ["Hf", 0.5285, 0.4301, 0.4546], ["O", 0.3633, 0.6848, 0.6605], ["O", 0.4192, 0.2935, 0.4788], ["N", 0.2855, 0.0975, 0.0836], ["O", 0.0074, 0.7627, 0.1717], ["Sr", 0.8744, 0.5916, 0.1013], ["Hf", 0.5917, 0.4406, 0.1668], ["O", 0.5772, 0.108, 0.8557], ["Hf", 0.1646, 0.0039, 0.4225], ["N", 0.8736, 0.8102, 0.7195], ["N", 0.2278, 0.8721, 0.2273]]}, "run_times": ["r²SCAN and HSE06 on the channel's crystal in our DFT code (8 atoms): 8 s on 16 vCPUs (Intel Xeon).", "melt, quench and vibrations of the glass with PET-MAD, 6 runs (105 atoms): 1,721 to 2,619 s each on 4 vCPUs (AMD EPYC).", "r²SCAN relaxation of the glass in our DFT code, 6 runs (105 atoms): 203 to 1,195 s each on 16 vCPUs (AMD EPYC, Intel Xeon).", "levels of the glass in our DFT code, once with HSE06 and twice with dielectric-dependent PBE0, 6 runs (105 atoms): 638 to 1,924 s each on 16 vCPUs (AMD EPYC, Intel Xeon).", "melt and quench of the insulator on the channel with PET-MAD, 10 runs (274 atoms): 914 to 1,472 s each on 16 vCPUs (AMD EPYC, Intel Xeon).", "r²SCAN relaxation of the stack in our DFT code, 10 runs (370 atoms): 238 to 1,042 s each on 16 vCPUs (AMD EPYC, Intel Xeon)."]}